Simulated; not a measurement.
{"formula": "MgMnF4", "space_group": "Cmmm", "property": "band gap", "method": {"name": "HSE06, without phonons or spin–orbit coupling", "program": "dft"}, "notes": ["The least direct gap is taken within one spin.", "HSE06's band edges were sought on its k-mesh, at points where the ground state's bands lie at or near their edges, and where its own levels pointed to a narrower gap. So a place that symmetry doesn't fix is usually taken from those bands, and is only rough.", "Excitations within a partly filled d shell can absorb light far below this gap.", "Coordinates of k are in the reciprocal axes of the conventional cell.", "The remaining notes are on the crystal's structure and ground state.", "r²SCAN+U can choose the wrong magnetic order, or give one to a crystal that really has none."], "caution": "The crystal's structure or ground state is in some doubt; see the notes after the results.", "values": {"band_gap_eV": 5.11, "gap_type": "indirect", "valence_top_at": "near k = (0.55, 0.22, 0.5)", "conduction_bottom_at": "Γ", "least_direct_gap_eV": 5.15, "least_direct_gap_at": "Γ", "sizes_of_the_largest_moments_within_atomic_spheres_μB": {"Mn": 4.28}}, "structure": {"cell": {"a": 6.771, "b": 6.739, "c": 3.164}, "sites": [["Mg", "2a", 0, 0, 0], ["Mn", "2c", 0.5, 0, 0.5], ["F", "4h", 0.1871, 0, 0.5], ["F", "4i", 0, 0.2924, 0]], "relaxed_in": "r²SCAN+U (U = 1.7 eV on Mn)", "starting_structure": "a calculated one from the Open Quantum Materials Database"}, "ground_state": {"method": "r²SCAN+U", "program": "dft", "energy_above_hull_meV_per_atom": 13, "band_gap_eV": 3.89, "magnetic_order": "ferromagnetic", "kind_of_order_is_decided_in_this_method": false}, "notes_on_the_results": {"notes": ["Both edges belong to the majority spin.", "The remaining notes are on the crystal's structure and ground state.", "Another structure of this formula, one from Alexandria in space group P2_1/c, lies 7 meV per atom below the crystal.", "The magnetic order is undecided, since the lowest states are too close to rank with confidence.", "The gap depends on the order: in r²SCAN+U and on the same k-points, another state, with opposed spins and no net moment, has a gap that is 0.32 eV wider."], "on_the_method": {"known_error": "We have no test on such salts of divalent manganese, and in our tests on ten ionic halides without moments, to which it gave 4 to 6 eV, HSE06 was 1.1 to 2.6 eV narrower than the measured band gap."}}, "run_times": {"this_property": ["HSE06 single point with band energies (6 atoms, 64 k-points, bands at 2 k-points, spin-polarised): 6 s on 16 vCPUs (AMD EPYC)."]}}